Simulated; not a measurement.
{"property": "adsorption energy", "adsorbate": "CF2", "adsorbate_name": "difluorocarbene", "adsorbate_formula": "CF2", "surface": "bare amorphous InGaZnO₄", "definition": "The energy of the slab with one adsorbate, less those of the relaxed clean slab and the free adsorbate, so that a negative one means binding. It has no zero-point, thermal or spin–orbit term.", "method": "Plane-wave PAW DFT, with a dipole correction and Gaussian smearing of 0.01 eV, extrapolated to none. r²SCAN+rVV10 relaxed the slabs at a cutoff of 570 eV with the Γ point. rev-vdW-DF2, RPBE-D3, HSE06-D3 and ωB97M-V are self-consistent single points on those structures, at 510 eV (570 for ωB97M-V). D3 is the dftd3 library's, with zero damping for RPBE and Becke–Johnson damping for HSE06. The free adsorbate is in a box, at Γ. The DFT code's cutoffs are the middle of a smooth edge, and its single points have its search for lower electronic states. The slab's runs have no spin, and that with the adsorbate was tested for a magnetic state.", "slab": "The slab was cut from a glass that the learned potential PET-MAD-S 1.6 quenched from the melt, and that r²SCAN+rVV10 relaxed to zero stress. Its lower part is held, and carries three split water molecules. That potential placed the water, and annealed the slab, and r²SCAN+rVV10 then chose among several forms. Its cell has 51 O, 12 Zn, 12 In, 12 Ga and 6 H, and one adsorbate on one side, which is 0.86 per nm².", "search": "The learned potential PET-MAD with D3 proposed poses from 80 starts and 24 further moves, and a second search proposed other sites for a product. DFT took a few steps in 12 trials, and went on to relax 5. The search was for the whole molecule, and didn't look for its reactions, whose products may lie much lower. Starts were put in contact, so a barrier may lie between the gas and a structure here.", "known_errors": "Against 25 measured energies of small molecules on bare MgO, TiO₂ and ZnO, r²SCAN+rVV10 passed our check. It missed them by 0.12 eV on average (20% of their mean), always binding too strongly, and changes between like cases by 0.08 eV (23%). The other methods' errors in the energies were 9% in rev-vdW-DF2, 17% in RPBE-D3, 24% in HSE06-D3 and 19% in ωB97M-V. None of those adsorbates had F, so this case counts as unchecked. In 76 adsorptions of molecules on silicon and, less often, its oxide and nitride, mostly weak ones, the mean differences from our values corrected to CCSD(T) were 8% (0.05 eV) for r²SCAN+rVV10, 10% for rev-vdW-DF2, 12% for ωB97M-V, 15% for RPBE-D3 and 17% for HSE06-D3. In 70 random cases, two searches that were at least as thorough as this one differed by over 0.05 eV in five (by up to 1.2 eV, or about 50%), and in a sixth only one of them found a minimum with the molecule whole. So a lower structure is missed in a few per cent or more. In 25 cases, 1.3 to 2 times the area moved the energy by 0.02 eV on average (1%), and 0.19 at most. In 27 cases on nine crystalline faces, a slab half as thick again moved it by 0.01 eV on average (1%) and 0.08 at most, but on rutile TiO₂(110) the thickness moved it by up to 0.3 eV (12%). ", "notes": ["This is one patch of 1.2 nm² of one glass, whose sites differ from each other and from other patches'."], "adsorption_energy_eV": {"r²SCAN+rVV10": -3.0, "rev-vdW-DF2": -2.79, "RPBE-D3": -2.54, "HSE06-D3": -3.02, "ωB97M-V": -2.77}, "agreement": "The 5 functionals agree on the sign. They span 0.48 eV, or 16% of r²SCAN+rVV10's value.", "lower_product_from_another_start": {"about": "So in r²SCAN+rVV10 the whole adsorbate is at best metastable. The barrier to this wasn't calculated and may be high, and other products may lie lower.", "binding": "It is split into CF (bonded to the surface's Ga and O) and F (bonded to the surface's Ga and Zn). Within the adsorbate 1 C–F bond opened. Within the slab 1 Ga–O bond opened.", "energy_from_the_same_zero_eV": {"r²SCAN+rVV10": -3.87, "rev-vdW-DF2": -3.47, "RPBE-D3": -3.23, "HSE06-D3": -3.75, "ωB97M-V": -3.73}}, "in_r²SCAN+rVV10": {"geometry": {"about": "A bond here is a distance within 0.4 Å of the sum of two covalent radii, or 0.3 Å with H.", "binding": "Its C is bonded to 1 Ga and 1 O of the surface. Within the slab 1 Ga–O bond opened.", "bonds_to_the_surface": {"adsorbate C (which had bonds to 2 F) to surface O (which had bonds to 2 Ga)": {"ang": [1.35], "bond_index_ICOBI": [1.11]}, "adsorbate C (which had bonds to 2 F) to surface Ga (which had bonds to 4 O)": {"ang": [2.02], "bond_index_ICOBI": [0.73]}}, "height_of_its_lowest_F_over_the_outermost_O_ang": -0.36, "its_most_changed_bonds_free_and_adsorbed_ang": {"C–F": [[1.305, 1.411], [1.305, 1.351]]}, "angles_free_and_adsorbed_deg": {"at its bonded C": [[104.5], [105.3]]}, "largest_move_in_the_slab_but_for_H_ang": {"O": 1.03}, "shortest_distance_to_its_periodic_images_ang": 9.79}, "parts_of_the_energy_eV": {"straining_the_slab": 2.48, "straining_the_adsorbate": 0.25, "joining_the_two_in_those_shapes": -5.73}, "rVV10's_term_within_the_whole_eV": -0.15, "bader_charges_e": {"net_on_the_adsorbate's_atoms": 0.14, "at_its_closest_bonds_before_and_after": {"surface O (which had bonds to 2 Ga)": [-1.22, -1.22], "adsorbate C (which had bonds to 2 F)": [1.37, 1.48], "surface Ga (which had bonds to 4 O)": [1.92, 1.72]}}, "dipole_of_the_free_adsorbate_debye": 0.68, "shift_of_the_vacuum_level_on_adsorption_eV": 0.35, "vibrations": {"about": "Harmonic and unscaled. The slab is fixed but for atoms bonded to the adsorbate (unless 6.5 or more times as heavy as their partner), so some modes are partly the slab's. The zero-point change is with all of it fixed. The adsorbed list has only modes with over 12% of their kinetic energy on the adsorbate. Modes against the surface are rough, and those under 100 cm⁻¹ aren't listed.", "free_per_cm": [1214, 1086, 669], "adsorbed_per_cm": [1136, 1113, 896, 790, 583, 520, 404, 327, 284, 241, 223, 159, 138], "change_of_zero_point_energy_on_adsorption_eV": 0.11}, "other_relaxed_structures": [{"binding": "Its C is bonded to 1 O and 1 Zn of the surface. Within the slab 1 Zn–O bond opened.", "closest_bonds": ["adsorbate C (which had bonds to 2 F) to surface O (which had bonds to 3 Zn), 1.35 Å", "adsorbate C (which had bonds to 2 F) to surface Zn (which had bonds to 3 O), 1.97 Å"], "energy_from_the_same_zero_eV": -2.31}], "structure": {"about": "In Å, from the slab's nearest atom, with z along the outward normal.", "cell_ang": [[10.829, 0.0, 0.0], [0.318, 10.751, 0.0], [0.0, 0.0, 28.0]], "adsorbate": ["C 0.34 -1.29 0.20", "F 0.48 -1.51 1.53", "F -0.74 -2.12 -0.20"], "nearest_atoms_of_the_slab": ["O 0.00 0.00 0.00", "Ga 1.85 -1.86 -1.00", "Ga 0.18 0.50 -1.74", "O 1.48 -0.70 -2.41", "O 2.24 -3.64 -1.47", "O -0.96 -0.05 -3.07", "O 3.73 -1.71 -0.73", "O -2.76 -5.23 -0.75", "Zn -2.83 -0.09 -2.84", "Ga -1.97 -5.23 -2.33"]}}, "orbital_levels_from_the_vacuum_eV": {"about": "A thin slab's edges differ from a thick crystal's, and may be those of either face. An empty level within 1.2 eV of the vacuum is left out.", "r²SCAN+rVV10": {"clean_slab_over_the_whole_zone": {"highest_filled": -7.22, "lowest_empty": -5.28}, "free_adsorbate": {"highest_filled": -7.59, "lowest_empty": -3.33}, "with_the_adsorbate_on_the_mesh": {"highest_filled": -7.37, "lowest_empty": -5.57, "shares_of_those_on_the_adsorbate": [0.4, 0.01]}}, "HSE06": {"clean_slab_over_the_whole_zone": {"highest_filled": -8.01, "lowest_empty": -4.99}, "free_adsorbate": {"highest_filled": -8.5, "lowest_empty": -2.8}, "with_the_adsorbate_on_the_mesh": {"highest_filled": -8.04, "lowest_empty": -5.32, "shares_of_those_on_the_adsorbate": [0.42, 0.01]}}}, "runs_below": "They are those on the slab with its adsorbate, and any that ran out of memory. The references' had like inputs, and are left out with their warnings. The first steps were stopped after six on purpose, which the DFT code can call a failure.", "run_times": ["search for poses with the learned potential PET-MAD-S 1.6.0 and D3 (96 atoms): 849 s on 16 vCPUs (AMD EPYC).", "r²SCAN+rVV10 first steps from several poses in the DFT code, 4 runs (96 atoms): 149 to 282 s each on 8 vCPUs (AMD EPYC).", "r²SCAN+rVV10 relaxation, 4 runs (96 atoms): 65 to 165 s each on 8 vCPUs (AMD EPYC).", "relaxations with a learned potential, and not DFT (96 atoms): 36 s on one shared H100.", "r²SCAN+rVV10 forces at displaced structures, for vibrations, in the DFT code (96 atoms): 794 s on 8 vCPUs (AMD EPYC).", "r²SCAN+rVV10 single point, 3 runs (96 atoms): 99 to 204 s each on 8 vCPUs (AMD EPYC).", "rev-vdW-DF2 and RPBE single points, 2 runs (96 atoms): 45 to 49 s each on 8 vCPUs (AMD EPYC).", "HSE06 single point, 2 runs (96 atoms): 17 to 20 s each on one H200.", "ωB97M-V single point, 2 runs (96 atoms): 20 to 21 s each on one H200."]}